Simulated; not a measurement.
{"formula": "Sr2Co2O5", "space_group": "Cc", "property": "the elastic constants, and the bulk, shear and Young's moduli, in a hybrid", "method": {"name": "small strains in a hybrid, starting from the crystal as relaxed in PBE0", "program": "dft", "run_in": "PBE0", "as_run": ["The DFT code strained the relaxed crystal in PBE0. Its stresses aren't corrected for its coarse k-mesh, since we make no such correction for a magnetic insulator."], "in_general": "The crystal is strained slightly along each independent direction, in the hybrid that relaxed it and its own magnetic order. Each cell's atoms are relaxed on a coarse k-mesh, and r²SCAN's change of stress on a fine one corrects for that, except in a magnetic or correlated insulator, or where a strain nearly closes r²SCAN's gap. The moduli are Hill's means at 0 K. The DFT code relaxes the crystal and each strained cell's atoms, and gives the stresses. Our own scripts combine them and fit the constants."}, "notes": ["The DFT code strained the relaxed crystal in PBE0. Its stresses aren't corrected for its coarse k-mesh, since we make no such correction for a magnetic insulator."], "structure": {"cell": {"a": 16.571, "b": 5.604, "c": 5.462, "beta": 109.04}, "sites": [["Sr", "4a", 0, 0.2364, 0], ["Sr", "4a", 0.2221, 0.2619, 0.221], ["Co", "4a", 0.116, 0.2512, 0.6193], ["Co", "4a", 0.3602, 0.1879, 0.8276], ["O", "4a", 0.1048, 0.4815, 0.3705], ["O", "4a", 0.1181, 0.0145, 0.8544], ["O", "4a", 0.2506, 0.2927, 0.7639], ["O", "4a", 0.3601, 0.1143, 0.4869], ["O", "4a", 0.466, 0.2986, 0.9843]], "relaxed_in": "PBE0", "starting_structure": "a measured one from the Crystallography Open Database"}, "values": {"bulk_modulus_in_GPa": 105, "shear_modulus_in_GPa": 52, "Young's_modulus_in_GPa": 134}, "notes_on_the_results": {"notes": ["Elastic constants in GPa (atoms relaxed under strains of about 1%, x along a and y in the plane of a and b): C₁₁ = 154, C₁₂ = 83.2, C₁₃ = 68.1, C₂₂ = 171, C₂₃ = 63.9, C₃₃ = 195, C₄₄ = 53.2, C₅₅ = 52.2, C₆₆ = 62.5, C₁₅ = −19.5, C₂₅ = 6.2, C₃₅ = −2.0, C₄₆ = 4.1.", "A polycrystal, by Hill's mean: bulk modulus 105 GPa, shear modulus 51.9 GPa, Young's modulus 134 GPa, Poisson's ratio 0.29."]}, "run_times": {"this_calculation": ["PBE0 relaxation in a fixed cell for the elastic constants, 9 runs (18 atoms, 32 k-points, spin-polarised): from 2.2 min to 6.2 min (both of those: 6 steps) on 16 vCPUs, summing to 30 min."]}}